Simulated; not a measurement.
{"material": "Rh(111) on LaInO₃(100) (orthorhombic perovskite structure)", "family": "metal films on oxides and halides", "design": {"metal": "Rh(111)", "substrate": "LaInO3(100)"}, "interface": "Rh(111) on LaInO₃(100) (orthorhombic perovskite structure)", "metal_structure": "fcc", "model": "A clean film on a clean face, at 0 K. It is strained to a common cell with at least six of its atoms to a layer, and never to a smaller one or a multiple of that, even where the two lattices match, so it usually meets the face at many different sites. The work of adhesion is the work to part them, or twice the metal's surface energy if that is less. The contact angle follows from it by the Young–Dupré equation.", "method": "r²SCAN+rVV10 with PAW at 450 eV, in the DFT code. The learned potential PET-MAD searched for the face's reconstruction and the film's placing, and DFT relaxed the lowest that it found, with the ceramic's lower half held and the film's outer layers rigid. There is no dipole correction. Each material's crystal and surface energy, and an insulator's band edges, were calculated once beforehand, and aren't among this design's timed runs.", "check_against_measurements": {"summary": "The work of adhesion was compared with published wetting, mostly read at second hand (Harding 1970, Ogino 1973, Li 1992, Gladkikh 2015, and others). Nearly all is of liquid drops, whose works were divided by 0.78, the median ratio of the liquids' measured tensions to the calculated surface energies. On 46 pairs, changes were 0.73 J/m² off, against 0.84 for predicting none, but changes of substrate alone were no better than predicting none, and Fe, Co and Ni on silica came out about 1 J/m² too low. So the least change is supported only for a change of metal. A single contact angle, fitted to all pairs, does better, at 0.60. Pairs that reacted in the laboratory were left out, though some are allowed here, such as Ti on MgO. The angle was not scored, and the height and the barrier are unchecked. Three pairs that were found later, on Y₂O₃ and BaTiO₃, were missed by 0.4 to 0.6 J/m², and leave those figures nearly as they are. Only 16 of the listed crystals were compared, so the rest are unchecked, as are films of Sb, Bi and compounds.", "properties": {"work of adhesion": {"bar": "missed, with an error in a change of 0.73 J/m² where at most 0.45 was allowed, and 73% of signs right where 80% were needed", "least_change_taken_as_resolved": "0.8 J/m²"}}, "failed": {"a work of adhesion's change between two substrates": "an error in a change of 0.68 J/m², against a bar of 0.45 and 0.60 for predicting no change"}}, "work_of_adhesion_J_per_m2": 1.85, "work_to_part_J_per_m2": 1.85, "work_to_part_before_sides_relax_J_per_m2": 2.56, "work_to_part_by_PET_MAD_J_per_m2": 1.35, "given_back_as_sides_relax_J_per_m2": {"film": 0.1, "ceramic": 0.62}, "contact_angle_degrees": 108, "metal_surface_energy_J_per_m2": 2.67, "ceramic_surface_energy_mean_of_both_faces_J_per_m2": 1.37, "first_layer_above_highest_ceramic_atom_angstrom": 1.64, "first_layer_to_nearest_ceramic_atom": {"Rh–O": {"least_angstrom": 2.0, "mean_angstrom": 2.62, "film_atoms": 15, "film_atoms_near_the_least": 7, "near_means_within_angstrom": 0.35}, "Rh–La": {"least_angstrom": 2.92, "mean_angstrom": 3.56, "film_atoms": 15, "film_atoms_near_the_least": 3, "near_means_within_angstrom": 0.35}, "Rh–In": {"least_angstrom": 2.72, "mean_angstrom": 3.31, "film_atoms": 15, "film_atoms_near_the_least": 5, "near_means_within_angstrom": 0.35}}, "in_the_top_angstrom_of_a_cell_of_the_bare_face": "3 O, 1 La and 2 In", "area_angstrom2": 94.0, "film_principal_strains": [0.0679, -0.0558], "angle_as_laid_between_film_shortest_in_plane_bond_and_face_shortest_repeat_degrees": 25.6, "k_mesh": [3, 2, 1], "electron_barrier_with_HSE06_edges_eV": 1.85, "ceramic_HSE06_gap_on_its_mesh_eV": 4.39, "barrier_range_over_the_middle_atoms_eV": 0.47, "barrier_definition": "The bulk's HSE06 conduction edge, lined up on the electrostatic potential at the slab's middle atoms, less the slab's r²SCAN+rVV10 Fermi level. The range is the span of those atoms' line-ups. That span is between single sites of a thin, relaxed slab, and isn't the mean's error. In 173 test designs the innermost atoms alone moved the mean by at most about 0.25 eV.", "bulk_HSE06_and_r2SCAN_edges_seconds_on_16_CPUs": 162, "crystals": ["LaInO₃ is indexed in Pnma, with a = 5.934 Å, b = 8.219 Å, c = 5.718 Å, as DFT relaxed it. It started from the Crystallography Open Database's entry 2013696, which PET-MAD relaxed first."], "structure_relaxed_by_PET_MAD": {"cell_angstrom": [[-8.219, 0.0, 0.0], [0.0, -11.435, 0.0], [0.0, 0.0, 30.121]], "elements": ["O", "O", "O", "O", "La", "La", "O", "O", "In", "In", "In", "In", "O", "O", "La", "La", "O", "O", "O", "O", "O", "O", "O", "O", "La", "La", "O", "O", "In", "In", "In", "In", "O", "O", "La", "La", "O", "O", "O", "O", "O", "O", "O", "O", "La", "La", "O", "O", "In", "In", "In", "In", "O", "O", "La", "La", "O", "O", "O", "O", "O", "O", "O", "O", "La", "La", "O", "O", "In", "In", "In", "In", "O", "O", "La", "La", "O", "O", "O", "O", "Rh", "Rh", "Rh", "Rh", "Rh", "Rh", "Rh", "Rh", "Rh", "Rh", "Rh", "Rh", "Rh", "Rh", "Rh", "Rh", "Rh", "Rh", "Rh", "Rh", "Rh", "Rh", "Rh", "Rh", "Rh", "Rh", "Rh", "Rh", "Rh", "Rh", "Rh", "Rh", "Rh", "Rh", "Rh", "Rh", "Rh", "Rh", "Rh", "Rh", "Rh", "Rh", "Rh", "Rh", "Rh", "Rh", "Rh", "Rh", "Rh", "Rh", "Rh", "Rh", "Rh", "Rh", "Rh", "Rh", "Rh", "Rh", "Rh", "Rh"], "positions_angstrom": [[-4.254, -3.768, 5.5], [-4.254, -9.486, 5.5], [-8.079, -3.768, 5.5], [-8.079, -9.486, 5.5], [-2.056, -2.99, 6.146], [-2.056, -8.707, 6.146], [-6.166, -0.647, 6.036], [-6.166, -6.365, 6.036], [-8.105, -5.63, 6.436], [-8.105, -11.347, 6.436], [-4.227, -5.63, 6.436], [-4.227, -11.347, 6.436], [-2.057, -5.319, 6.503], [-2.057, -11.037, 6.503], [-6.167, -2.917, 6.546], [-6.167, -8.635, 6.546], [-3.632, -1.688, 7.494], [-3.632, -7.406, 7.494], [-0.48, -1.688, 7.493], [-0.48, -7.405, 7.493], [-4.57, -4.656, 8.282], [-4.57, -10.374, 8.282], [-7.757, -4.654, 8.28], [-7.757, -10.372, 8.28], [-2.056, -0.124, 8.975], [-2.056, -5.841, 8.975], [-6.165, -2.184, 9.017], [-6.165, -7.902, 9.017], [-8.184, -2.834, 9.302], [-8.184, -8.552, 9.302], [-4.146, -2.834, 9.303], [-4.146, -8.552, 9.303], [-2.055, -3.458, 9.425], [-2.055, -9.176, 9.425], [-6.165, -5.626, 9.75], [-6.165, -11.344, 9.75], [-3.622, -1.119, 10.513], [-3.622, -6.837, 10.513], [-0.487, -1.119, 10.513], [-0.487, -6.837, 10.513], [-4.567, -3.947, 11.143], [-4.615, -9.666, 11.139], [-7.763, -3.946, 11.146], [-7.73, -9.663, 11.142], [-2.053, -2.723, 11.921], [-2.049, -8.485, 12.092], [-6.165, -0.644, 12.114], [-6.164, -6.265, 12.155], [-0.026, -5.688, 12.316], [-0.002, -11.424, 12.291], [-4.087, -5.687, 12.311], [-4.109, -11.421, 12.291], [-2.057, -5.028, 12.574], [-2.056, -10.814, 12.45], [-6.162, -2.964, 12.646], [-6.179, -8.638, 12.685], [-3.61, -1.758, 13.465], [-3.663, -7.382, 13.552], [-0.49, -1.762, 13.462], [-0.445, -7.396, 13.536], [-4.513, -4.558, 14.178], [-4.641, -10.212, 14.023], [-7.811, -4.564, 14.18], [-7.705, -10.219, 14.033], [-2.044, -0.064, 14.852], [-2.068, -5.717, 14.94], [-6.158, -2.28, 14.909], [-6.175, -7.97, 15.101], [0.007, -2.808, 15.374], [-0.048, -8.612, 15.393], [-4.099, -2.795, 15.38], [-4.06, -8.627, 15.35], [-2.041, -3.383, 15.748], [-2.049, -9.169, 14.993], [-6.158, -5.672, 15.515], [-6.172, 0.001, 15.426], [-3.887, -0.769, 16.087], [-3.805, -6.415, 16.442], [-0.231, -0.8, 16.096], [-0.392, -6.523, 16.394], [-6.363, -19.334, 18.042], [-7.69, -21.503, 18.064], [-6.226, -12.357, 18.266], [-7.347, -14.64, 17.996], [-8.644, -16.842, 18.17], [-9.12, -19.335, 17.939], [-10.454, -21.493, 18.124], [-8.907, -12.338, 18.063], [-10.151, -14.659, 17.906], [-11.465, -16.86, 18.196], [-3.678, -19.345, 17.882], [-5.005, -21.516, 18.118], [-11.739, -12.324, 18.065], [-4.703, -14.668, 18.041], [-5.974, -16.848, 18.381], [-5.164, -18.511, 20.23], [-6.429, -20.733, 20.294], [-4.826, -11.574, 20.301], [-5.98, -13.874, 20.332], [-7.329, -16.043, 20.332], [-7.888, -18.499, 20.195], [-9.191, -20.687, 20.255], [-7.622, -11.55, 20.308], [-8.77, -13.825, 20.221], [-10.013, -16.048, 20.225], [-10.644, -18.485, 20.21], [-3.684, -20.702, 20.257], [-10.31, -11.575, 20.219], [-11.473, -13.832, 20.217], [-4.44, -16.09, 20.368], [-4.063, -17.655, 22.434], [-5.159, -19.942, 22.434], [-3.515, -10.794, 22.434], [-4.611, -13.081, 22.434], [-5.707, -15.368, 22.434], [-6.803, -17.655, 22.434], [-7.899, -19.942, 22.434], [-6.255, -10.794, 22.434], [-7.351, -13.081, 22.434], [-8.447, -15.368, 22.434], [-9.543, -17.655, 22.434], [-10.638, -19.942, 22.434], [-8.995, -10.794, 22.434], [-10.09, -13.081, 22.434], [-11.186, -15.368, 22.434], [-6.62, -19.18, 24.621], [-7.716, -21.467, 24.621], [-6.072, -12.319, 24.621], [-7.168, -14.606, 24.621], [-8.264, -16.893, 24.621], [-9.36, -19.18, 24.621], [-10.456, -21.467, 24.621], [-8.812, -12.319, 24.621], [-9.908, -14.606, 24.621], [-11.004, -16.893, 24.621], [-3.881, -19.18, 24.621], [-4.976, -21.467, 24.621], [-11.552, -12.319, 24.621], [-4.429, -14.606, 24.621], [-5.524, -16.893, 24.621]]}, "structure_relaxed_by_DFT": {"cell_angstrom": [[-8.219, 0.0, 0.0], [0.0, -11.435, 0.0], [0.0, 0.0, 30.121]], "elements": ["O", "O", "O", "O", "La", "La", "O", "O", "In", "In", "In", "In", "O", "O", "La", "La", "O", "O", "O", "O", "O", "O", "O", "O", "La", "La", "O", "O", "In", "In", "In", "In", "O", "O", "La", "La", "O", "O", "O", "O", "O", "O", "O", "O", "La", "La", "O", "O", "In", "In", "In", "In", "O", "O", "La", "La", "O", "O", "O", "O", "O", "O", "O", "O", "La", "La", "O", "O", "In", "In", "In", "In", "O", "O", "La", "La", "O", "O", "O", "O", "Rh", "Rh", "Rh", "Rh", "Rh", "Rh", "Rh", "Rh", "Rh", "Rh", "Rh", "Rh", "Rh", "Rh", "Rh", "Rh", "Rh", "Rh", "Rh", "Rh", "Rh", "Rh", "Rh", "Rh", "Rh", "Rh", "Rh", "Rh", "Rh", "Rh", "Rh", "Rh", "Rh", "Rh", "Rh", "Rh", "Rh", "Rh", "Rh", "Rh", "Rh", "Rh", "Rh", "Rh", "Rh", "Rh", "Rh", "Rh", "Rh", "Rh", "Rh", "Rh", "Rh", "Rh", "Rh", "Rh", "Rh", "Rh", "Rh", "Rh"], "positions_angstrom": [[-4.254, -3.768, 5.5], [-4.254, -9.486, 5.5], [-8.079, -3.768, 5.5], [-8.079, -9.486, 5.5], [-2.056, -2.99, 6.146], [-2.056, -8.707, 6.146], [-6.166, -0.647, 6.036], [-6.166, -6.365, 6.036], [-8.105, -5.63, 6.436], [-8.105, -11.347, 6.436], [-4.227, -5.63, 6.436], [-4.227, -11.347, 6.436], [-2.057, -5.319, 6.503], [-2.057, -11.037, 6.503], [-6.167, -2.917, 6.546], [-6.167, -8.635, 6.546], [-3.632, -1.688, 7.494], [-3.632, -7.406, 7.494], [-0.48, -1.688, 7.493], [-0.48, -7.405, 7.493], [-4.57, -4.656, 8.282], [-4.57, -10.374, 8.282], [-7.757, -4.654, 8.28], [-7.757, -10.372, 8.28], [-2.056, -0.124, 8.975], [-2.056, -5.841, 8.975], [-6.165, -2.184, 9.017], [-6.165, -7.902, 9.017], [-8.184, -2.834, 9.302], [-8.184, -8.552, 9.302], [-4.146, -2.834, 9.303], [-4.146, -8.552, 9.303], [-2.055, -3.458, 9.425], [-2.055, -9.176, 9.425], [-6.165, -5.626, 9.75], [-6.165, -11.344, 9.75], [-3.622, -1.119, 10.513], [-3.622, -6.837, 10.513], [-0.487, -1.119, 10.513], [-0.487, -6.837, 10.513], [-4.573, -3.961, 11.133], [-4.598, -9.661, 11.136], [-7.76, -3.962, 11.135], [-7.745, -9.664, 11.135], [-2.056, -2.733, 11.919], [-2.055, -8.484, 12.045], [-6.166, -0.615, 12.135], [-6.167, -6.269, 12.205], [-0.038, -5.702, 12.305], [-0.017, -11.426, 12.283], [-4.079, -5.699, 12.304], [-4.099, -11.422, 12.284], [-2.059, -5.031, 12.557], [-2.059, -10.797, 12.459], [-6.166, -2.949, 12.609], [-6.181, -8.656, 12.654], [-3.62, -1.757, 13.452], [-3.642, -7.391, 13.568], [-0.488, -1.759, 13.449], [-0.474, -7.408, 13.548], [-4.513, -4.555, 14.134], [-4.624, -10.206, 14.003], [-7.831, -4.564, 14.141], [-7.725, -10.211, 14.004], [-2.056, -0.102, 14.839], [-2.062, -5.746, 14.914], [-6.165, -2.314, 14.893], [-6.176, -8.028, 15.078], [0.011, -2.828, 15.371], [-0.046, -8.651, 15.418], [-4.112, -2.827, 15.373], [-4.079, -8.64, 15.384], [-2.042, -3.376, 15.719], [-2.066, -9.22, 15.178], [-6.17, -5.737, 15.341], [-6.174, -0.013, 15.318], [-3.908, -0.788, 16.051], [-3.814, -6.441, 16.397], [-0.223, -0.801, 16.061], [-0.357, -6.56, 16.343], [-6.435, -19.262, 18.038], [-7.761, -21.421, 17.986], [-6.219, -12.297, 18.172], [-7.308, -14.579, 18.009], [-8.535, -16.797, 18.046], [-9.192, -19.231, 17.986], [-10.49, -21.431, 18.031], [-8.896, -12.288, 18.021], [-10.102, -14.612, 17.882], [-11.352, -16.83, 18.087], [-3.752, -19.26, 17.954], [-5.042, -21.454, 18.023], [-11.733, -12.271, 18.015], [-4.618, -14.617, 18.053], [-5.877, -16.78, 18.218], [-5.291, -18.436, 20.205], [-6.454, -20.704, 20.233], [-4.829, -11.537, 20.225], [-5.954, -13.833, 20.263], [-7.185, -16.053, 20.261], [-8.015, -18.428, 20.2], [-9.216, -20.664, 20.19], [-7.614, -11.524, 20.234], [-8.722, -13.813, 20.162], [-9.895, -16.064, 20.155], [-10.764, -18.43, 20.207], [-3.723, -20.676, 20.188], [-10.314, -11.532, 20.156], [-11.437, -13.81, 20.166], [-4.342, -16.091, 20.294], [-4.032, -17.652, 22.356], [-5.128, -19.939, 22.356], [-3.484, -10.791, 22.356], [-4.58, -13.078, 22.356], [-5.676, -15.365, 22.356], [-6.772, -17.652, 22.356], [-7.868, -19.939, 22.356], [-6.224, -10.791, 22.356], [-7.32, -13.078, 22.356], [-8.416, -15.365, 22.356], [-9.512, -17.652, 22.356], [-10.608, -19.939, 22.356], [-8.964, -10.791, 22.356], [-10.06, -13.078, 22.356], [-11.156, -15.365, 22.356], [-6.589, -19.177, 24.544], [-7.685, -21.464, 24.544], [-6.042, -12.316, 24.544], [-7.137, -14.603, 24.544], [-8.233, -16.89, 24.544], [-9.329, -19.177, 24.544], [-10.425, -21.464, 24.544], [-8.781, -12.316, 24.544], [-9.877, -14.603, 24.544], [-10.973, -16.89, 24.544], [-3.85, -19.177, 24.544], [-4.946, -21.464, 24.544], [-11.521, -12.316, 24.544], [-4.398, -14.603, 24.544], [-5.494, -16.89, 24.544]]}, "notes_on_the_results": {"warnings": ["The ceramic's top, from which the height is taken, is at its highest O, and 0.25 Å above the bare face's. Of the atoms in its outer 1 Å, 3 of 6 O have risen by 0.11 to 0.25 Å, 4 of 4 In have risen by 0.17 to 0.21 Å, 1 of 6 O has sunk by 0.42 Å and 2 of 2 La have sunk by 0.15 to 0.18 Å. The rest have kept their heights within 0.1 Å."]}, "run_times": ["search of a film's placings with PET-MAD (140 atoms): 136 s on 16 vCPUs (AMD EPYC).", "r²SCAN+rVV10 relaxation of a slab, 5 runs (60 to 140 atoms): 22 to 470 s each on 16 vCPUs (AMD EPYC, Intel Xeon).", "r²SCAN+rVV10 levels of a slab (140 atoms): 93 s on 16 vCPUs (AMD EPYC)."]}